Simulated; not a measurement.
{"formula": "Mg3Rh4Sb", "space_group": "R-3m", "property": "surface energy and work function", "of": {"face": "(1 0 -1 1)", "terminations": ["Mg, with Rh at 0.48 Å, Mg at 0.96 Å, Rh at 1.42 Å and Sb at 1.88 Å beneath it as cut", "Rh, with Mg at 0.48 Å, Rh at 0.94 Å and Sb at 1.40 Å beneath it as cut"]}, "method": {"name": "r²SCAN on a slab", "program": "dft", "known_error": "In our r²SCAN tests, work functions were 0.2 eV too low on average and up to 0.7 (37 faces of 16 crystals), and five elements' mean surface energies within 21% of measurement; compounds' are untested."}, "notes": ["The surface stress is rough: in our test on one face of a metal, it went from 0.8 to 1.9 N/m with the mesh and the thickness.", "The cut breaks 31.1 Mg–Rh (2.65 to 2.76 Å), 12.4 Rh–Rh (3.05 to 3.11 Å), 9.3 Mg–Mg (3.06 Å) and 6.2 Rh–Sb (2.68 Å) bonds per nm², for the two new faces together.", "The slab's two sides differ, so its energy and stress are their means, and any pair of numbers is in the order of the terminations.", "The slab is bare and stoichiometric. A learned potential (PET-OMat) chose its cut and starting positions, from which r²SCAN relaxed it, with its middle held. A reconstruction may have been missed, and no other thickness was tried.", "The values leave out spin–orbit coupling."], "caution": "The crystal's structure or ground state is in some doubt; see the notes after the results.", "values": {"mean_surface_energy_J_per_m2": 1.91, "work_function_eV": [3.75, 3.9], "mean_tensile_surface_stress_averaged_over_directions_N_per_m": 1.2, "outer_atoms_move_out_from_slab_middle_A": [{"Mg": -0.07}, {"Rh": -0.27}]}, "structure": {"cell": {"a": 4.41, "c": 21.556}, "sites": [["Mg", "3a", 0, 0, 0], ["Mg", "6c", 0, 0, 0.2549], ["Rh", "6c", 0, 0, 0.1278], ["Rh", "6c", 0, 0, 0.378], ["Sb", "3b", 0, 0, 0.5]], "relaxed_in": "r²SCAN", "starting_structure": "a calculated one from the Alexandria database", "slab": {"atoms": 24, "thickness_A": 11.3, "surface_cell": {"a": 4.41, "b": 7.62, "gamma": 106.8}}}, "ground_state": {"method": "r²SCAN", "program": "dft", "energy_above_hull_meV_per_atom": 14, "magnetic_order": "none"}, "notes_on_the_results": {"notes": ["Another cut of this face gives 1.9 J/m².", "The remaining notes are on the crystal's structure and ground state.", "The crystal lies 14 meV per atom above another structure of this formula, one from our own calculations in space group Im-3m."]}, "run_times": {"this_property": ["The learned potential PET-OMat, first guess at the structure, which DFT may not use (8 atoms): 10 s on 4 vCPUs (Intel Xeon).", "The learned potential PET-OMat, screening and relaxations of candidate slabs, 3 runs (at most 112 atoms): from 27 s (1 face) to 1.8 min (15 faces) on 16 vCPUs (Intel Xeon), summing to 2.8 min.", "r²SCAN relaxation in a fixed cell, 4 runs (cell with vacuum): from 42 s (40 atoms, 25 k-points, 4 steps) to 2.2 min (48 atoms, 27 k-points, 5 steps) on 16 vCPUs (Intel Xeon), summing to 6.1 min.", "r²SCAN relaxation in a fixed cell (16 atoms, 81 k-points, cell with vacuum, 4 steps): 41 s on 4 vCPUs (Intel Xeon 6975P-C).", "r²SCAN single point, 7 runs: from 40 s (32 atoms, 104 k-points, cell with vacuum) to 2.3 min (16 atoms, 936 k-points) on 16 vCPUs, summing to 10 min.", "r²SCAN single point, 3 runs: from 48 s (16 atoms, 169 k-points, cell with vacuum) to 95 s (8 atoms, 1,920 k-points) on 4 vCPUs (Intel Xeon 6975P-C), summing to 3.3 min.", "Together these used 5.3 vCPU-hours.", "These runs were for 5 cuts of its faces together."]}}